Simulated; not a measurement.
{"formula": "Ti2IrPt", "space_group": "Cmmm", "property": "optical response and colour of a metal", "method": {"name": "r²SCAN", "program": "dft", "known_error": "In our tests on 21 metals, its reflectance near 633 nm missed the measured one by 4 percentage points in the median, but by 19 to 28 in copper, TiN and AuAl₂, and in an earlier test by 38 in VN."}, "notes": ["The spectrum is that of independent particles, without local fields or spin–orbit coupling. The free electrons' damping isn't calculated, but taken as 0.1 eV. The transitions between bands are smeared by 0.1 eV, and their lifetimes, which would smooth peaks and dips, are left out.", "A reflectance is a flat surface's at normal incidence, and the colour is that of its mirror reflection in daylight. They and ε are means over polarisations. The film is free-standing and has that mean ε, and the sunlight is AM1.5G. The sphere is far smaller than the wavelength, and a value for a range is a mean over photon energy.", "These are the figures of the magnetic order that is given, and can change much with that order. The plasma energy and colour can be far off if the moments are false.", "The lowest plasmon is taken as the first energy at which ε₁ rises through zero with an ε₂ under 2, or under 5 if that zero is sharp. The strongest peak of energy loss can lie far higher. Over 8 eV ε₁ often grazes zero, so the plasmon can be many eV wide, and another zero could have counted. Its energy hasn't been tested against measurement."], "caution": "The crystal's structure or ground state is in some doubt; see the notes after the results.", "values": {"unscreened_plasma_energy_of_free_electrons_eV": 5.2, "least_unscreened_plasma_energy_over_polarisations_eV": 5.11, "polarisation_of_plasmon_and_onset": "none, as they are those of the mean ε", "lowest_plasmon_eV": 12.5, "interband_onset_eV": null, "reflectance_percent": {"450 nm": 54, "550 nm": 54, "633 nm": 55, "650 nm": 55}, "permittivity_at_633_nm": {"ε1": 4.1, "ε2": 27}, "interband_ε2": {"0.5 eV": 39, "0.75 eV": 22, "1 eV": 25, "1.25 eV": 22, "1.5 eV": 26, "2 eV": 26, "3 eV": 20, "5 eV": 12}, "colour_CIELAB": {"L*": 78, "a*": 2, "b*": 0, "C*": 2}, "sunlight_absorbed_by_an_opaque_piece_percent": 41, "daylight_through_a_10_nm_film_percent": 18, "width_of_hyperbolic_range_eV": 0.0, "absorption_of_a_small_sphere_in_water_um2_per_um3": {"400 to 700 nm": 11, "700 to 1350 nm": 5.2}, "mean_interband_ε2_from_800_to_2500_nm": 25}, "structure": {"cell": {"a": 5.719, "b": 7.376, "c": 2.867}, "sites": [["Ti", "4e", 0.25, 0.25, 0], ["Ir", "2c", 0.5, 0, 0.5], ["Pt", "2d", 0, 0, 0.5]], "relaxed_in": "r²SCAN", "starting_structure": "a calculated one from the Alexandria database"}, "ground_state": {"method": "r²SCAN", "program": "dft", "energy_above_hull_meV_per_atom": 40, "magnetic_order": "antiferromagnetic"}, "notes_on_the_results": {"notes": ["The free electrons' plasma energy is 5.20 eV (5.2 along a, 5.1 along b and 5.3 along c). The mean ε₁ first rises through zero at 1.19 eV, but with an ε₂ of 23 that is too damped to count as a plasmon. The lowest zero that is sharp, or has little loss, is the plasmon at 12.50 eV.", "Up to 8 eV, the mean ε₂ of the transitions between bands has a local peak of 27 at 1.6 eV. It is already over 1 at 0.3 eV, the lowest energy that is looked at, so no onset is given. A clear window, in which it stays under 1 just above the plasmon, is looked for only where the plasmon lies under 5 eV.", "At 633 nm, by axis, ε is 6.8 + 38i along a, 3.5 + 15i along b and 1.9 + 28i along c. Depending on the polarisation, it reflects 61% along a, 46% along b and 58% along c, a contrast of 15 points.", "The absorption of a small sphere of it in water has no strong, clear peak between 0.5 and 5 eV, but rises to 46 μm² per μm³ by 5 eV. The sphere's plasmon needs ε₁ near −3.5 and a small ε₂.", "From 2.64 eV to 4.38 eV, ε₁ is negative for one polarisation and positive for another, and that is the widest of several such stretches. But to count as hyperbolic it has to be larger in size than ε₂ in both, and no such range is 0.05 eV wide. Within that stretch it comes nearest at 3.77 eV, where ε is −4.8 + 16i along a, 5.5 + 19i along b and −4.1 + 16i along c.", "The remaining notes are on the crystal's structure and ground state.", "DFT often gives a metal weak moments that the real one lacks, so this one's may not be real."]}, "run_times": {"this_property": ["r²SCAN single point with independent-particle optics (8 atoms, 1,764 k-points, 882-point k-mesh for the optics, 140 bands, k·p interpolation between the k-points, spin-polarised): 2.7 min on 16 vCPUs (Intel Xeon)."]}}